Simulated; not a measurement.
{"material": "amorphous Ge₇₂Si₁₅Bi₁₃ oxide", "family": "optical oxide films and glasses", "design": {"base": "Ge", "second": "Bi", "second_percent": 13, "third": "Si", "third_percent": 15, "fourth": null, "fourth_percent": 0}, "nominal_atomic_percent": {"Bi": 4.43, "Ge": 24.53, "O": 65.93, "Si": 5.11}, "method": "One cell of this glass, which learned potentials quenched from the melt and DFT then relaxed. One cell's values scatter about the glass's. Springs kept the hot anions from pairing. So fast a quench leaves more disorder than a real glass has, and the composition may really crystallise or unmix. VASP then calculated the cells in r²SCAN+rVV10 at one k-point, without spin. A cell counts as relaxed if no force is over 0.15 eV/Å. A learned potential proposes how the ions follow a strain or a field, and directions in which it slides are pinned. That can leave one cell's modulus a fifth too high. The moduli are Voigt's averages, an upper bound. Neighbours are counted within 1.32 times the cation's usual distance to its three nearest anions, and their means are over the cations. The mean bond length averages each kind of bond's median. The formation energy is from the elements' crystals and molecules, whose runs had their own cutoff and k-meshes, with no correction. The electrons' responses are plain r²SCAN's. The spectrum is of independent electrons on a finer mesh, with the empty bands raised by HSE06's shift. Tauc's line is fitted where α is 30,000 to 200,000 per cm, and no gap is given where it ends well below the cells' lowest transitions. The index is at 633 nm, from ε∞ in a finite field, with that spectrum's dispersion.", "check_against_measurements": {"summary": "Against measurements on dense films and bulk glasses of oxides and oxynitrides, this method's mean error, and its root-mean-square error in a change, were: density 1% low and 5% (45 cases); Young's modulus 18% low and 21% (29 cases); index 1% high and 3% (34 cases); dielectric constant κ 3% low and 37% (76 cases); Tauc gap 13% low and 23% (31 cases, and 1 with no value). Over amorphous materials of all sorts, they were 1% high and 2% for 50 bond lengths, and 1% high and 13% for 53 coordination numbers. No formation energy or thermal conductivity was compared.", "properties": {"density": {"bar": "met", "least_change_taken_as_resolved": "12%"}, "Young's modulus": {"bar": "missed, with an error in a change of 21% (23% among films), against a bar of 11% and 64% for predicting no change", "least_change_taken_as_resolved": "26%"}, "refractive index": {"bar": "missed, with an error in a change of 4.1% among films, against a bar of 3.5% and 19% for predicting no change", "least_change_taken_as_resolved": "7%"}, "dielectric constant κ": {"bar": "missed, with an error in a change of 37% (45% among films), against a bar of 15% and 90% for predicting no change", "least_change_taken_as_resolved": "57%"}, "Tauc gap": {"bar": "missed, with an error in a change of 23%, against a bar of 9% and 39% for predicting no change", "least_change_taken_as_resolved": "26%"}, "mean bond length": {"bar": "missed, with an error in a change of 2.7% among films, against a bar of 2% and 22% for predicting no change", "least_change_taken_as_resolved": "4%"}, "mean coordination number": {"bar": "missed, with an error in a change of 13% (15% among films), against a bar of 10% and 69% for predicting no change", "least_change_taken_as_resolved": "17%"}}}, "atoms_in_the_cell": {"Bi": 4, "Ge": 24, "O": 64, "Si": 5}, "density_g_per_cm3": 3.872, "youngs_modulus_gpa": 42.148, "mean_coordination": 4.0, "mean_bond_length_angstrom": 1.772, "formation_energy_ev_per_atom": -1.881, "static_dielectric_constant": 5.654, "refractive_index": 1.654, "tauc_gap_ev": 5.084, "bulk_modulus_gpa": 28.877, "shear_modulus_gpa": 16.769, "electronic_dielectric_constant": 2.672, "hse06_gap_between_levels_at_gamma_ev": 5.118, "failures": [], "structure_from_the_learned_potential": {"cubic_cell_side_angstrom": 11.891, "positions_angstrom": {"Bi": [[1.01, 1.986, 6.684], [0.059, 1.429, 1.197], [7.636, 10.567, 11.53], [4.188, 0.29, 4.894]], "Ge": [[3.585, 10.882, 11.309], [1.198, 11.486, 9.234], [10.612, 1.032, 4.446], [2.427, 2.632, 3.327], [8.465, 2.492, 11.236], [4.82, 3.63, 1.689], [11.833, 4.905, 0.185], [7.129, 7.298, 0.598], [2.188, 8.581, 0.784], [5.274, 1.643, 10.985], [10.106, 0.853, 9.046], [9.098, 5.556, 10.771], [4.986, 9.716, 8.828], [0.209, 7.055, 2.522], [8.004, 0.058, 3.045], [9.647, 2.848, 6.79], [2.561, 9.552, 6.964], [4.088, 0.945, 8.181], [9.417, 4.877, 4.798], [7.571, 8.815, 7.294], [1.144, 6.844, 7.2], [7.689, 9.636, 4.881], [10.126, 7.279, 8.424], [7.886, 3.097, 2.434]], "O": [[2.992, 10.748, 5.801], [10.17, 5.433, 0.241], [0.713, 5.696, 1.539], [1.47, 10.057, 8.243], [11.295, 7.02, 7.175], [0.851, 6.614, 4.071], [4.318, 9.525, 10.442], [9.818, 1.535, 10.651], [4.034, 8.873, 7.674], [2.775, 10.231, 0.812], [2.406, 1.386, 4.561], [6.57, 8.599, 5.82], [8.929, 4.135, 3.307], [11.149, 4.652, 4.793], [8.532, 7.455, 7.744], [10.023, 5.794, 9.321], [2.343, 0.689, 8.088], [0.023, 10.758, 10.408], [4.923, 0.058, 11.689], [11.424, 1.905, 3.17], [1.413, 5.37, 6.284], [3.35, 6.112, 10.942], [9.437, 2.066, 5.231], [1.809, 8.159, 6.261], [10.668, 8.618, 9.38], [11.856, 0.849, 8.643], [6.655, 9.187, 8.754], [11.8, 3.195, 0.158], [9.627, 9.867, 11.489], [8.841, 2.593, 1.046], [4.186, 2.821, 3.105], [3.54, 7.595, 1.252], [4.652, 2.84, 0.152], [6.807, 8.982, 0.703], [1.709, 4.024, 4.083], [1.576, 8.025, 11.123], [8.797, 4.338, 6.354], [1.948, 2.086, 1.766], [7.341, 1.672, 3.286], [8.199, 4.062, 10.538], [9.625, 11.671, 3.694], [7.985, 11.635, 1.37], [4.552, 2.053, 9.447], [7.867, 6.766, 2.094], [8.922, 6.527, 4.568], [9.009, 1.738, 8.007], [4.5, 1.485, 6.589], [1.932, 6.797, 8.757], [5.068, 11.432, 8.537], [10.404, 7.351, 2.515], [0.773, 5.487, 10.657], [3.831, 5.037, 1.489], [6.924, 11.007, 4.099], [6.496, 4.018, 1.937], [7.023, 1.547, 10.9], [5.696, 6.374, 0.261], [9.625, 11.064, 9.141], [0.934, 8.544, 1.982], [8.549, 8.884, 3.578], [8.098, 6.945, 11.063], [11.253, 3.182, 7.301], [2.424, 11.869, 10.48], [11.713, 0.55, 5.705], [8.546, 10.033, 6.405]], "Si": [[1.907, 6.604, 10.362], [10.484, 10.034, 10.138], [4.11, 6.286, 0.484], [8.932, 7.358, 3.167], [0.792, 5.158, 4.783]]}}, "structure_relaxed_by_dft": {"cubic_cell_side_angstrom": 11.709, "positions_angstrom": {"Bi": [[0.953, 2.106, 6.773], [11.49, 1.275, 1.288], [7.643, 10.505, 11.272], [4.226, 0.376, 4.618]], "Ge": [[3.582, 10.719, 11.131], [1.366, 11.358, 8.987], [10.265, 1.09, 4.548], [2.201, 2.444, 3.348], [8.386, 2.614, 11.066], [4.609, 3.548, 1.54], [0.157, 4.699, 0.195], [7.042, 7.287, 0.648], [2.046, 8.48, 0.718], [5.232, 1.615, 10.754], [10.033, 1.237, 8.811], [9.083, 5.53, 10.659], [4.913, 9.428, 8.743], [0.077, 7.008, 2.407], [7.87, 11.692, 3.005], [8.901, 2.748, 6.906], [2.678, 9.365, 6.69], [4.281, 0.888, 7.886], [9.158, 4.764, 4.873], [7.42, 8.557, 7.227], [1.164, 6.715, 6.926], [7.53, 9.484, 4.858], [10.039, 7.217, 8.204], [7.702, 3.022, 2.392]], "O": [[3.259, 10.455, 5.496], [10.133, 4.938, 0.21], [0.816, 5.842, 1.351], [1.601, 9.957, 7.945], [11.128, 6.838, 6.907], [0.404, 6.435, 4.015], [4.202, 9.26, 10.339], [9.874, 1.873, 10.481], [4.044, 8.589, 7.517], [2.567, 10.159, 0.713], [2.484, 1.675, 4.915], [6.444, 8.352, 5.734], [8.523, 4.153, 3.383], [10.857, 4.308, 5.031], [8.404, 7.187, 7.606], [10.1, 5.857, 9.289], [2.52, 0.754, 7.69], [0.25, 10.576, 10.171], [4.972, 0.017, 11.517], [10.773, 1.99, 3.141], [1.428, 5.191, 6.058], [3.365, 6.116, 10.643], [8.983, 2.035, 5.31], [1.853, 8.001, 5.975], [10.526, 8.727, 8.875], [0.21, 0.968, 8.573], [6.584, 8.881, 8.745], [0.561, 3.091, 0.622], [9.616, 9.754, 11.165], [8.793, 2.626, 1.072], [3.92, 2.717, 2.917], [3.483, 7.591, 1.153], [4.352, 2.742, 0.015], [6.749, 8.982, 0.701], [1.394, 3.951, 3.692], [1.392, 7.826, 10.918], [8.396, 4.363, 6.417], [1.662, 1.215, 2.257], [7.108, 1.571, 3.173], [8.0, 4.167, 10.359], [9.352, 11.413, 3.935], [8.231, 11.429, 1.355], [4.747, 2.034, 9.131], [7.54, 6.697, 2.226], [8.94, 6.464, 4.567], [8.314, 1.689, 8.167], [5.0, 1.253, 6.35], [1.861, 6.694, 8.518], [5.054, 11.143, 8.486], [10.08, 7.211, 2.226], [0.906, 5.185, 10.402], [3.749, 5.036, 1.373], [6.685, 10.769, 3.989], [6.315, 3.843, 1.727], [6.985, 1.571, 10.907], [5.657, 6.372, 0.143], [9.664, 11.217, 8.973], [0.868, 8.512, 2.011], [8.48, 8.791, 3.583], [8.234, 6.973, 11.097], [10.517, 2.689, 7.677], [2.646, 0.089, 10.136], [11.517, 0.696, 5.688], [8.343, 9.869, 6.41]], "Si": [[1.868, 6.466, 10.118], [10.463, 10.045, 9.823], [4.072, 6.288, 0.387], [8.754, 7.251, 3.154], [0.596, 4.967, 4.657]]}}, "run_times": ["melt and quench on the learned potential PET-MAD-S 1.6 (with VASP's single points, to correct its pressure), 6 runs (97 to 102 atoms): 7,227 to 9,920 s each on 4 vCPUs (AMD EPYC).", "r²SCAN+rVV10 relaxation in VASP, 6 runs (97 to 102 atoms): 932 to 3,173 s each on 16 vCPUs (AMD EPYC, Intel Xeon).", "r²SCAN response to a field in VASP, 4 runs (97 to 102 atoms): 3,054 to 3,350 s each on 16 vCPUs (AMD EPYC).", "r²SCAN response to a field in VASP (again, by damped steps, as the Born charges had missed their sum rule), 2 runs (97 atoms): 3,081 to 3,467 s each on 16 vCPUs (AMD EPYC, Intel Xeon).", "r²SCAN+rVV10 force constants in VASP, 3 runs (97 atoms): 1,759 to 2,244 s each on 16 vCPUs (AMD EPYC, Intel Xeon).", "r²SCAN+rVV10 elastic constants in VASP, 6 runs (97 to 102 atoms): 1,637 to 3,330 s each on 16 vCPUs (AMD EPYC).", "HSE06 levels in VASP, 4 runs (97 to 102 atoms): 251 to 344 s each on 16 vCPUs (AMD EPYC, Intel Xeon).", "r²SCAN optical spectrum in VASP, 4 runs (97 to 102 atoms): 641 to 776 s each on 16 vCPUs (AMD EPYC, Intel Xeon).", "r²SCAN response to a field in VASP (again, by damped steps, as the Born charges had missed their sum rule), with no result: 6,748 s on 16 vCPUs (AMD EPYC)."]}